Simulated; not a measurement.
{"film": "Mo3Si", "face": "Mo₃Si(110)", "precursor": "MoOCl4", "co_reactants": ["SiH4", "H2"], "about": "A calculated cycle of thermal atomic layer deposition (ALD), in growth on one face of the film itself, so it says nothing of nucleation on another material. Its values are calculated, and use a measurement only where they say so. The precursor and the process may never have been tried, and volatility wasn't calculated. * marks an adsorbed species, (g) a gas and (s) a solid. Formulas show which atoms are joined, and no multiple bonds.", "caveat": "In rev-vdW-DF2's tests of this slab with Cl, CO and an adatom, a finer k-mesh than the energies' moved an energy of adsorption by up to 0.008 eV (0.5%), a wider cell (where the site was the same) by 0.005 eV (0.3%), and more held layers by 0.05 eV (3.1%), where the percentages are of those energies' mean size.", "series": ["Thermal ALD on Mo₃Si(110) with SiH4 and then H2, in which the metal's precursor changes", "Thermal ALD on Mo₃Si(110) from MoOCl4, in which the co-reactant changes", "Thermal ALD from MoOCl4 and SiH4 and then H2, in which the film or its face changes"], "conditions": "MoOCl4 at 10 Pa for 2 s, then SiH4 at 100 Pa for 10 s, then H2 at 100 Pa for 10 s, each followed by 5 s in vacuum.", "method": {"slab": "The slab was cut from the crystal at rev-vdW-DF2's lattice (a = 4.891 Å), and is 6.7 Å thick, with its lowest 44% of atoms held and Si outermost. In rev-vdW-DF2 it had the lowest surface energy of 15 endings of 5 low-index faces that aren't polar, each in its smallest cell, at chemical potentials midway between those of the film's equilibria with its two neighbouring solids.", "dft": "Plane-wave PAW DFT in our DFT code. Each adsorbed fragment and each step was calculated alone on a slab about 11 to 14 Å wide. Learned potentials proposed poses and paths, and rev-vdW-DF2 gave the structures and the adsorbates' harmonic vibrations. r²SCAN+rVV10, optB88-vdW and RPBE are single points on those. optB88-vdW is close kin to rev-vdW-DF2, so their agreement shows little. RPBE has no dispersion, and can leave a molecule unbound on those structures, which acts as a false barrier to its landing, so its kinetics means little for bulky precursors.", "network": "The steps were listed by rule: the loss of each ligand, the scissions of small fragments, chosen transfers of H and of ligands, and the ways to volatile products. A step outside that list may be faster. A metal complex or silane that any of our cycles doses is taken only in the pose in which it lands, even where a step makes it on the face. Some have a form that is lower by 0.2 to about 2 eV, so such a step can be far too slow.", "rates": "Harmonic transition-state theory, on the adsorbates' own modes less a saddle's lowest, with those under 50 cm⁻¹ raised to that, and ideal gases with their full entropy. There's no tunnelling, and equivalent paths count once. Diffusion and a molecule's landing in its adsorbed state are assumed to have no barrier. An atom joins or leaves a solid, with no barrier, as a bare adatom. On a flat face a lone one usually lies well above the solid, so the last ligand may leave more easily at a real step or island. A metal atom can also do so with one of the face's O, as at a kink, and in a further run with one halogen. Either can give etching, which may or may not be real. Where DFT's layers of a compound film's own elements, or of Al or Zn, gather into islands, atoms also pass straight between those and the solids, which can speed etching as well as growth, though a step's values are a lone adatom's. Other atoms first have to leave theirs.", "simulation": "Our own mean-field rate equations, with 15 sites a nm² and nothing fitted to measurements, ran from the clean face for up to 100 cycles. Residues can go on building up for thousands, so even a growth that isn't marked as still changing may later fall, or stop. By-products never return, one with a metal, Si or B but no C or H leaves no faster than its vapour pressure in that functional allows (where it isn't also a reactant, and the calculated solids and 100 Pa of O2 can make it up; RPBE's is often many powers of ten above the others', and can give false etching), and the face keeps its structure. In a cycle, residues stay on top and block the face, and a solid that their chemical potentials favour is only noted. The precursor was also run by itself, on the steps that all its cycles on this face share, and once more with its metal's carbides, nitrides, oxides and phosphides free to grow and one atomic layer of the film within reach. Any carbon of its own can also become graphite, with no barrier, in a third such run, and in no other. In those three its own O, and its N except on a nitride, are crowded as its other fragments are. No other solid has a surface of its own, so the model can miss the growth of an oxide that ends a real window. The cycles ended sooner only where they repeated exactly, or were very slow to integrate. Any others are marked as still changing if their deposit varied by over 5% plus 0.005 atoms a nm² in the last 30, unless they swing. A swing's mean can depend on the time steps. The metal and each calculated compound of the film's two elements can grow, with no barrier to nucleation or to mixing, though a bare metal atom reaches a compound only through its pure solid, and one atomic layer of the earlier film can react in each cycle, or in the whole of a reactant's run by itself. Many windows rest on that depth. Si or B that nothing takes up stays adsorbed, so its dose limits itself by assumption. Bare foreign adatoms that are under 1e-20 a site name no solid, unless the face also holds islands of them, or bare carbon chains.", "crowding": "A fragment's binding weakens as in DFT's layers of it, or of one with the same two or more atoms other than H, and steeply beyond the densest, which a small cell can make too sharp for a large ligand. Any other, and NH3, is raised by the layer's spreading pressure times its van der Waals footprint, and if it's volatile by at most its binding. Any attraction in DFT's layers is left out, unless single atoms gather into islands. A gas with a calculated vapour pressure counts as volatile above 1e-4 Pa, a sharp switch that can itself start or stop the growth. Only this cycle's own layers lend their curves, so another cycle on this face may crowd the same fragment differently. A molecule that may lie on top of the layer takes almost no room, so one that evaporates slowly can pile up past a layer. A metal complex's saddle is raised as its reactants are, and any other by the mean of its two sides. There are no hydrogen bonds between unlike species, so NH3 and H2O are hindered too much. In 5678 of our rev-vdW-DF2 calculations of a fragment or a saddle in a layer of another, made after this rule was chosen, the mean rise was 0.52 eV, and 0.80 eV by this rule, whose mean error was 0.50 eV (77% of the rises' mean size). 40% of those layers were of O, CO, Cl or F, and 75% on pure metals. A full layer can jam, since a step's products need their whole size in it, which can give a false lack of growth. Growth can be very sensitive to those sizes: making one residue 7% smaller cut one cycle's a hundredfold, and giving fragments that differ only in H their own sizes, in place of one, moved some onsets by over 200 K, in several functionals alike. The model also assumes that H crowds only H, that bare metal atoms crowd only each other, that a co-reactant's own O, N, halogen, Si, B, Al or Zn species crowd only each other (but for O beside a halide or oxide precursor), and that all the rest crowd each other. In DFT's layers those groups do crowd each other. The assumption stands in for a real layer's defects and for reactions on top of it, so the groups' amounts can add up to more than a real face holds. One further run has a single group."}, "checks_against_measurements": ["This model missed our pass mark against published processes (70% of each outcome right, and temperatures within 50 K, better than guessing their median and 75% in order). So did an earlier version, whose cases guided its changes. It ran at its own doses, on flat faces, and is fitted to no case, but wasn't built blind to any. Growth counted, self-limited or not, at any temperature that the paper tried, unless one foreign solid stayed favoured. The figures are rev-vdW-DF2's. Its new cases are too few for a pass. Of 6 processes that grew the metal, it grew it in 3, but all of those are just old cases with one more dose. In 6 that grew an oxide or a nitride, it grew no metal, but nothing else either. For 7 precursors, its temperatures of decomposition were a mean 219 K from the published ones (42% of the absolute temperature; +162 K with its sign), or 120 K (23%; +40 K) if their carbon can become graphite, against 85 K for guessing their median. Many of the published ones are only upper bounds, and one is disputed. On the old cases, which are no test of the changes, it grew the metal in 19 of the 24 that did (RPBE in 4, and rev-vdW-DF2 in 2 if every adsorbate crowds every other), and wrongly in 3 of the 11 that didn't. It was off by 78 K (16%; +58 K) in 18 lowest reported temperatures of growth, against 47 K for guessing, and by 267 K (50%; +255 K) in 8 of decomposition, or 126 K (24%; +37 K) with graphite, against 86 K. Temperatures outside 50 to 650 °C count as those ends, and without graphite 9 of the 15 precursors didn't decompose below 650 °C. Most of the processes that grew the metal burn the ligands of Ru, Rh or Ir, and none confirms the model's growth from a chloride, or of a silicide or an aluminide.", "Against the tabulated enthalpies of 26 whole reactions of 12 precursors (halides, carbonyls and RuO₄), for each molecule of precursor, the mean absolute error was 1.57 eV (47% of the mean size) in rev-vdW-DF2, 1.59 (47%) in r²SCAN+rVV10, 1.94 (57%) in optB88-vdW and 1.76 (52%) in RPBE. Every one was too far uphill in every method, so the methods' spread doesn't show this error. VASP repeated three of them in all but RPBE, and was a further 0.05 to 0.36 eV uphill (2% to 13% of the error). In rev-vdW-DF2, 93 differences between them of over 0.3 eV (5.1 on average) were 15% off, and 95% had the right sign. So rev-vdW-DF2 missed our pass mark (0.5 eV and 15%). For 3 that burn two precursors' ligands, the mean absolute error was 5.53 eV (8.9% of the mean size) in rev-vdW-DF2, 4.46 (7.1%) in r²SCAN+rVV10, 5.67 (9.1%) in optB88-vdW and 4.88 (7.8%) in RPBE. So rev-vdW-DF2 missed our pass mark (the same).", "Against 15 barriers of small molecules on Ru, Rh, Ir and NiAl, derived from measurements (three are those of functionals that match molecular beams, one of them RPBE), the mean absolute error was 0.41 eV (46% of the mean size) in rev-vdW-DF2, 0.50 (55%) in r²SCAN+rVV10, 0.35 (39%) in optB88-vdW and 0.16 (18%) in RPBE. On average rev-vdW-DF2 put the 7 from the gas 0.56 eV (77%) too low, the 5 splittings on the surface 0.29 eV (31%) too low and the 3 recombinations 0.28 eV (22%) too high. In rev-vdW-DF2, 29 differences between them of over 0.2 eV (0.87 on average) were 58% off, and 86% had the right sign. So rev-vdW-DF2 missed our pass mark (0.2 eV and 25%, with differences under 50% off and 85% right in sign). RPBE met it. Trends between faces are barely tested. No measured case had a halogen, a precursor or a large ligand, or was on Mo or a silicide.", "Against 9 binding energies of H, O and small molecules on Ru, Rh and Ir, derived from measurements, the mean absolute error was 0.33 eV (29% of the mean size) in rev-vdW-DF2, 0.49 (43%) in r²SCAN+rVV10, 0.33 (29%) in optB88-vdW and 0.29 (25%) in RPBE. In rev-vdW-DF2, all of them were too strong. RPBE's error is mostly that of NH₃ and two alkanes, which it binds too weakly or not at all. In rev-vdW-DF2, 7 differences between them of over 0.2 eV (0.61 on average) were 25% off, and 100% had the right sign. So rev-vdW-DF2 missed our pass mark (0.2 eV and 25%, with differences under 50% off and 85% right in sign). Trends between faces are barely tested. No measured case had a halogen, a precursor or a large ligand, or was on Mo or a compound."], "this_network": {"fragments": 44, "steps": {"with a saddle": 63, "with no saddle on their lowest proposed path": 4, "with an estimated top": 2, "dropped, since a fragment of theirs falls apart by itself": 1}, "layers": 9}, "how_steps_are_given": "Each functional's list is the reaction energy and the barrier (electronic, in eV), and log10 of the rate constant per second at 200, 300 and 400 °C. All are for the bare face, and count from reactants that lie apart, so crowding changes them. A rate is the constant times each reactant's coverage, and a landing's is for one site at its dose's pressure. The bonds and the prefactor are rev-vdW-DF2's, and the prefactor goes with the electronic barrier at 300 °C. The lists of fastest steps rank only scissions, chosen transfers and desorption, and not additions or most other reverse steps, which may be faster.", "cycle": {"simulation": "rev-vdW-DF2's at 325 °C", "outcome": "self-limited growth, off the film's composition; a dose converts or removes nearly all of the main solid within reach, so the amounts may depend on that assumed depth", "its last cycle's balance for each Mo atom, to two figures, without traces but with side reactions, which an endless supply of gas can make huge": "36 MoOCl4(g) + 10 SiH4(g) → MoSi2(s) + 4.1 MoCl4(g) + 26 MoOCl3(g) + 4.8 MoO2Cl2(g) + 5.4 SiCl4(g) + 2.9 SiCl2(g) + 0.054 SiH3Cl(g) + 6.3 Cl2(g) + 20 H2(g) + 0.34 H2O(g)", "doubt": "For its gases to leave at 325 °C, the model's crowding has to weaken their binding: Cl2's by at least 1.9 eV. On a real face they may stay, or react in another way.", "route": "One closed route along that cycle's net flows, for one unit of MoSi2. Others run beside it, so its net reaction needn't be the balance. On balance this route takes up no H2.", "net": {"reaction": "2 MoOCl4(g) + 7/2 SiH4(g) → MoSi2(s) + MoO2Cl2(g) + 3/2 SiCl4(g) + 7 H2(g)", "electronic energy, and free energy at 200, 300 and 400 °C with each gas at 1 bar, in eV": {"rev-vdW-DF2": [-5.46, -7.55, -7.93, -8.34], "r²SCAN+rVV10": [-5.77, -7.86, -8.24, -8.65], "optB88-vdW": [-4.8, -6.88, -7.27, -7.67], "RPBE": [-4.91, -6.99, -7.38, -7.78]}, "agreement": "The functionals agree on the sign at 300 °C, where they differ by up to 0.97 eV, or 13% of its mean size.", "by_other_methods": {"about": "Enthalpy at 298 K, partly from measurement. The gases and the solid's free atoms are in each method, in Gaussians, with rev-vdW-DF2's vibrations. The atoms condense by their elements' measured enthalpies of sublimation (CRC Handbook, 2000), and a compound forms from its elements in rev-vdW-DF2. It has no spin–orbit coupling, whose lowering of a heavy atom would put deposition further downhill. No rate or simulation uses it. Against the tabulated enthalpies of 12 reductions of gaseous halides and oxides by H₂, the mean absolute error was 0.46 eV (20% of the mean size) in ωB97M-V, 0.55 (23%) in ωB97M(2) and 0.35 (15%) in CCSD(T). So ωB97M-V missed our pass mark (0.5 eV and 15%). On the 26 reactions by which the slabs' methods were checked, the mean absolute error was 0.72 eV (21% of the mean size) in ωB97M-V, 0.85 (25%) in ωB97M(2) and 0.32 (9.4%) in CCSD(T). On the 3 that burn ligands, the mean absolute error was 1.68 eV (2.7% of the mean size) in ωB97M-V, 1.68 (2.7%) in ωB97M(2) and 0.32 (2.1%) in CCSD(T) (on the 1 that gave a value). No scored case had Rh or Ir.", "enthalpy_at_25_°C_eV": {"CCSD(T)": -7.81, "ωB97M-V": -7.87, "ωB97M(2)": -7.1}}}, "doses": [{"dose": "MoOCl4", "sum": "2 MoOCl4(g) + 3/2 Si* → Mo(s) + MoO2Cl2(g) + 3/2 SiCl4(g)", "steps": [{"step": "MoOCl4(g) → MoOCl4*", "times": "2", "rev-vdW-DF2": [-3.48, 0.0, 3.7, 3.7, 3.6], "r²SCAN+rVV10": [-3.67, 0.0, 3.7, 3.7, 3.6], "optB88-vdW": [-3.5, 0.0, 3.7, 3.7, 3.6], "RPBE": [-1.64, 0.0, 3.7, 3.7, 3.6]}, {"step": "MoOCl4* → MoOCl3* + Cl*", "times": "2", "rev-vdW-DF2": [-0.45, 0.08, 11.8, 11.9, 12.1], "r²SCAN+rVV10": [-0.44, 0.06, 12.0, 12.1, 12.2], "optB88-vdW": [-0.39, 0.05, 12.0, 12.1, 12.2], "RPBE": [-0.2, 0.01, 12.5, 12.5, 12.5], "bonds_at_the_saddle": "Mo–Cl 3.22 Å", "log10_prefactor": 12.6}, {"step": "MoOCl3* → MoOCl2* + Cl*", "times": "2", "rev-vdW-DF2": [-0.19, 0.14, 11.7, 11.9, 12.1], "r²SCAN+rVV10": [-0.18, 0.18, 11.3, 11.6, 11.8], "optB88-vdW": [-0.19, 0.12, 11.8, 12.1, 12.2], "RPBE": [-0.49, 0.0, 13.0, 13.1, 13.1], "bonds_at_the_saddle": "Mo–Cl 3.65 Å", "log10_prefactor": 13.1}, {"step": "MoOCl2* → MoOCl* + Cl*", "rev-vdW-DF2": [-0.03, 0.13, 11.4, 11.7, 11.8], "r²SCAN+rVV10": [-0.09, 0.12, 11.5, 11.7, 11.9], "optB88-vdW": [-0.02, 0.14, 11.3, 11.6, 11.8], "RPBE": [-0.2, 0.21, 10.6, 11.0, 11.2], "bonds_at_the_saddle": "Mo–Cl 2.75 Å", "log10_prefactor": 12.8}, {"step": "MoOCl* → MoO* + Cl*", "rev-vdW-DF2": [0.6, 3.1, 4.7, 5.9], "r²SCAN+rVV10": [0.75, 0.97, 2.0, 3.8, 5.1], "optB88-vdW": [0.62, 0.89, 2.9, 4.6, 5.7], "RPBE": [0.63, 1.02, 1.5, 3.4, 4.7], "bonds_at_the_saddle": "Mo–Cl 3.73 Å", "log10_prefactor": 12.4}, {"step": "MoO* → Mo(s) + O*, as at a kink, with no saddle by assumption", "reaction_energy_eV": {"rev-vdW-DF2": -0.57, "r²SCAN+rVV10": -0.6, "optB88-vdW": -0.57, "RPBE": -0.37}}, {"step": "MoOCl2* + O* → MoO2Cl2*", "rev-vdW-DF2": [-0.03, 0.7, 5.7, 7.0, 7.9], "r²SCAN+rVV10": [-0.09, 0.63, 6.4, 7.6, 8.4], "optB88-vdW": [-0.02, 0.68, 5.8, 7.1, 8.0], "RPBE": [0.2, 0.75, 5.1, 6.5, 7.5], "bonds_at_the_saddle": "Mo–O 2.71 Å", "log10_prefactor": 13.1}, {"step": "MoO2Cl2* → MoO2Cl2(g)", "rev-vdW-DF2": [2.97, 2.97, -12.4, -7.0, -3.3], "r²SCAN+rVV10": [3.19, 3.19, -14.7, -8.9, -4.9], "optB88-vdW": [2.95, 2.95, -12.2, -6.9, -3.2], "RPBE": [0.97, 0.97, 8.9, 10.6, 11.7], "log10_prefactor": 19.1}, {"step": "Cl* + Si* → SiCl*", "times": "3/2", "rev-vdW-DF2": [0.14, 0.37, 8.5, 9.2, 9.6], "r²SCAN+rVV10": [0.07, 0.43, 7.8, 8.7, 9.2], "optB88-vdW": [0.07, 0.35, 8.7, 9.4, 9.8], "RPBE": [-0.12, 0.26, 9.6, 10.1, 10.5], "bonds_at_the_saddle": "Si–Cl 2.30 Å", "log10_prefactor": 12.5}, {"step": "SiCl* + Cl* → SiCl2*", "times": "3/2", "rev-vdW-DF2": [-0.01, 0.41, 8.0, 8.8, 9.3], "r²SCAN+rVV10": [0.02, 0.48, 7.3, 8.2, 8.8], "optB88-vdW": [-0.05, 0.39, 8.2, 9.0, 9.5], "RPBE": [0.03, 0.33, 8.8, 9.5, 9.9], "bonds_at_the_saddle": "Cl–Si 2.25 Å", "log10_prefactor": 12.4}, {"step": "SiCl2* + Cl* → SiCl3*", "times": "3/2", "rev-vdW-DF2": [-0.09, 0.25, 10.3, 10.8, 11.1], "r²SCAN+rVV10": [-0.09, 0.33, 9.4, 10.0, 10.5], "optB88-vdW": [-0.14, 0.22, 10.6, 11.0, 11.3], "RPBE": [-0.15, 0.29, 9.8, 10.4, 10.8], "bonds_at_the_saddle": "Si–Cl 3.01 Å", "log10_prefactor": 12.9}, {"step": "SiCl3* + Cl* → SiCl4*", "times": "3/2", "note": "Its top is the highest of several saddles.", "rev-vdW-DF2": [1.21, 1.47, -3.3, -0.5, 1.4], "r²SCAN+rVV10": [1.04, 1.39, -2.5, 0.1, 2.0], "optB88-vdW": [1.14, 1.47, -3.3, -0.5, 1.4], "RPBE": [0.78, 1.41, -2.6, 0.0, 1.9], "bonds_at_the_saddle": "Si–Cl 2.14 Å", "log10_prefactor": 12.4}, {"step": "SiCl4* → SiCl4(g)", "times": "3/2", "rev-vdW-DF2": [0.43, 0.43, 11.7, 12.3, 12.7], "r²SCAN+rVV10": [0.47, 0.47, 11.3, 11.9, 12.4], "optB88-vdW": [0.54, 0.54, 10.6, 11.3, 11.9], "RPBE": [-0.3, 0.0, 13.0, 13.1, 13.1], "log10_prefactor": 16.1}]}, {"dose": "SiH4", "sum": "Mo(s) + 7/2 SiH4(g) → MoSi2(s) + 7 H2(g) + 3/2 Si*", "steps": [{"step": "SiH4(g) → SiH4*", "times": "7/2", "rev-vdW-DF2": [-1.39, 0.0, 5.2, 5.1, 5.1], "r²SCAN+rVV10": [-1.52, 0.0, 5.2, 5.1, 5.1], "optB88-vdW": [-1.25, 0.0, 5.2, 5.1, 5.1], "RPBE": [-0.84, 0.0, 5.2, 5.1, 5.1]}, {"step": "SiH4* → SiH3* + H*", "times": "7/2", "rev-vdW-DF2": [0.13, 0.2, 11.7, 12.0, 12.2], "r²SCAN+rVV10": [0.06, 0.23, 11.3, 11.7, 12.0], "optB88-vdW": [0.25, 0.25, 10.9, 11.4, 11.7], "RPBE": [0.23, 0.23, 11.1, 11.5, 11.9], "bonds_at_the_saddle": "Si–H 2.41 Å", "log10_prefactor": 13.8}, {"step": "SiH3* → SiH2* + H*", "times": "7/2", "rev-vdW-DF2": [0.09, 0.1, 11.9, 12.1, 12.3], "r²SCAN+rVV10": [0.13, 0.13, 11.4, 11.7, 12.0], "optB88-vdW": [0.1, 0.1, 11.8, 12.0, 12.2], "RPBE": [0.14, 0.14, 11.3, 11.6, 11.9], "bonds_at_the_saddle": "Si–H 2.32 Å", "log10_prefactor": 13.0}, {"step": "SiH2* → SiH* + H*", "times": "7/2", "rev-vdW-DF2": [0.23, 0.23, 10.7, 11.2, 11.5], "r²SCAN+rVV10": [0.19, 0.19, 11.1, 11.5, 11.8], "optB88-vdW": [0.29, 0.29, 10.1, 10.6, 11.1], "RPBE": [0.28, 0.28, 10.1, 10.7, 11.1], "bonds_at_the_saddle": "Si–H 2.43 Å", "log10_prefactor": 13.2}, {"step": "SiH* → Si* + H*", "times": "7/2", "rev-vdW-DF2": [0.02, 0.29, 10.3, 10.8, 11.1], "r²SCAN+rVV10": [0.04, 0.39, 9.2, 9.9, 10.3], "optB88-vdW": [0.14, 0.35, 9.6, 10.2, 10.6], "RPBE": [0.16, 0.37, 9.5, 10.1, 10.5], "bonds_at_the_saddle": "Si–H 1.86 Å", "log10_prefactor": 13.3}, {"step": "3 Mo(s) + Si* → Mo3Si(s)", "times": "1/3", "reaction_energy_eV": {"r²SCAN+rVV10": -1.03, "optB88-vdW": -0.8, "RPBE": -0.95}}, {"step": "5/4 Mo3Si(s) + Si* → 3/4 Mo5Si3(s)", "times": "4/15", "reaction_energy_eV": {"rev-vdW-DF2": -0.36, "r²SCAN+rVV10": -0.43, "optB88-vdW": -0.37, "RPBE": -0.46}}, {"step": "1/7 Mo5Si3(s) + Si* → 5/7 MoSi2(s)", "times": "7/5", "reaction_energy_eV": {"rev-vdW-DF2": -0.2, "r²SCAN+rVV10": -0.25, "optB88-vdW": -0.17, "RPBE": -0.26}}, {"step": "2 H* → H2*", "times": "7", "rev-vdW-DF2": [-0.2, 0.04, 13.0, 13.1, 13.1], "r²SCAN+rVV10": [-0.16, 0.1, 13.0, 13.1, 13.1], "optB88-vdW": [-0.27, 0.0, 13.0, 13.1, 13.1], "RPBE": [-0.3, 0.0, 13.0, 13.1, 13.1], "bonds_at_the_saddle": "H–H 1.39 Å", "log10_prefactor": 13.4}, {"step": "H2* → H2(g)", "times": "7", "rev-vdW-DF2": [0.38, 0.38, 11.6, 12.2, 12.5], "r²SCAN+rVV10": [0.45, 0.45, 10.9, 11.5, 12.0], "optB88-vdW": [0.32, 0.32, 12.2, 12.6, 12.9], "RPBE": [0.16, 0.16, 13.0, 13.1, 13.1], "log10_prefactor": 15.5}]}]}, "competing_reactions": {"fastest_steps_of_each_reactant_and_ligand": {"MoOCl4*": [{"step": "MoOCl4* → MoOCl3* + Cl*", "values": "as above"}, {"step": "MoOCl4* → MoCl4* + O*", "rev-vdW-DF2": [-0.13, 0.47, 8.1, 8.9, 9.6], "r²SCAN+rVV10": [-0.05, 0.45, 8.3, 9.1, 9.7], "optB88-vdW": [-0.12, 0.46, 8.2, 9.1, 9.7], "RPBE": [-0.07, 0.45, 8.3, 9.2, 9.7], "bonds_at_the_saddle": "Mo–O 2.76 Å", "log10_prefactor": 13.1}, {"step": "MoOCl4* + Si* → MoOCl3* + SiCl*", "rev-vdW-DF2": [-0.31, 0.64, 6.0, 7.2, 8.1], "r²SCAN+rVV10": [-0.37, 0.73, 5.1, 6.5, 7.4], "optB88-vdW": [-0.32, 0.67, 5.7, 7.0, 7.8], "RPBE": [-0.32, 0.49, 7.6, 8.5, 9.2], "bonds_at_the_saddle": "Mo–Cl 3.46 Å, Cl–Si 2.52 Å", "log10_prefactor": 12.9}, {"step": "MoOCl4* → MoOCl4(g)", "rev-vdW-DF2": [3.48, 3.48, -18.2, -11.9, -7.5], "r²SCAN+rVV10": [3.67, 3.67, -20.2, -13.5, -8.9], "optB88-vdW": [3.5, 3.5, -18.3, -12.0, -7.6], "RPBE": [1.64, 1.64, 1.5, 4.4, 6.4], "log10_prefactor": 18.8}], "SiH4*": [{"step": "SiH4* → SiH3* + H*", "values": "as above"}, {"step": "SiH4* → SiH4(g)", "rev-vdW-DF2": [1.39, 1.39, 2.0, 4.5, 6.2], "r²SCAN+rVV10": [1.52, 1.52, 0.7, 3.4, 5.3], "optB88-vdW": [1.25, 1.25, 3.5, 5.7, 7.3], "RPBE": [0.84, 0.84, 8.0, 9.4, 10.4], "log10_prefactor": 16.8}, {"step": "SiH4* + Cl* → SiH3* + HCl*", "rev-vdW-DF2": [1.0, 1.37, -0.2, 2.2, 3.9], "r²SCAN+rVV10": [0.96, 1.44, -1.0, 1.6, 3.4], "optB88-vdW": [1.08, 1.36, -0.1, 2.3, 4.0], "RPBE": [0.95, 1.38, -0.3, 2.1, 3.9], "bonds_at_the_saddle": "Si–H 2.09 Å, H–Cl 1.51 Å", "log10_prefactor": 14.3}], "H2*": [{"step": "H2* → H2(g)", "values": "as above"}, {"step": "H2* → 2 H*", "rev-vdW-DF2": [0.2, 0.24, 10.7, 11.1, 11.3], "r²SCAN+rVV10": [0.16, 0.26, 11.1, 11.4, 11.6], "optB88-vdW": [0.27, 0.27, 9.9, 10.4, 10.7], "RPBE": [0.3, 0.3, 9.7, 10.2, 10.6], "bonds_at_the_saddle": "H–H 1.39 Å", "log10_prefactor": 13.2}, {"step": "H2* + O* → OH* + H*", "rev-vdW-DF2": [0.16, 0.51, 7.7, 8.6, 9.2], "r²SCAN+rVV10": [0.08, 0.5, 7.8, 8.6, 9.2], "optB88-vdW": [0.2, 0.52, 7.6, 8.5, 9.1], "RPBE": [-0.05, 0.49, 7.9, 8.7, 9.3], "bonds_at_the_saddle": "H–H 0.95 Å, H–O 1.37 Å", "log10_prefactor": 13.0}]}, "the_precursor_alone": {"about": "One dose and purge of the precursor on the clean face at 400 °C, in rev-vdW-DF2's simulation.", "gases_given_off_less_taken_up_per_nm2": {"MoOCl4(g)": -230, "MoOCl3(g)": 220, "Cl2(g)": 97, "MoCl4(g)": 16, "SiCl4(g)": 3.8, "MoO2Cl2(g)": 2.1, "Cl(g)": 0.0054}, "left_on_each_nm2": {"O*": 11, "Cl*": 0.33, "MoO2*": 0.07}, "doubt": "For its gases to leave at 400 °C, the model's crowding has to weaken their binding: Cl2's by at least 1.6 eV. On a real face they may stay, or react in another way.", "one_of_its_routes": "MoOCl4(g) → MoOCl3(g) + 1/2 Cl2(g)", "steps": [{"step": "MoOCl4(g) → MoOCl4*", "values": "as above"}, {"step": "MoOCl4* → MoOCl3* + Cl*", "values": "as above"}, {"step": "MoOCl3* → MoOCl3(g)", "rev-vdW-DF2": [3.24, 3.24, -13.8, -8.0, -3.9], "r²SCAN+rVV10": [3.25, 3.25, -13.9, -8.0, -4.0], "optB88-vdW": [3.18, 3.18, -13.2, -7.4, -3.4], "RPBE": [1.2, 1.2, 8.0, 10.0, 11.4], "log10_prefactor": 20.5}, {"step": "2 Cl* → Cl2(g)", "times": "1/2", "note": "No minimum was found for Cl2*, whose pieces stand for it.", "rev-vdW-DF2": [3.86, 3.86, -25.1, -18.1, -13.2], "r²SCAN+rVV10": [4.08, 4.08, -27.5, -20.1, -14.9], "optB88-vdW": [3.89, 3.89, -25.5, -18.4, -13.5], "RPBE": [3.16, 3.16, -17.6, -11.9, -7.9], "log10_prefactor": 15.8}]}, "by_thermodynamics": {"about": "Each reactant's most favourable overall reaction by itself or with the film, whatever its rate, among the calculated solids and this network's gases, by rev-vdW-DF2's free energy at 300 °C.", "MoOCl4": {"reaction": "1/2 Mo3Si(s) + MoOCl4(g) → 2 MoCl2(s) + 1/2 SiO2(s) + 1/2 Mo(s)", "electronic energy, and free energy at 200, 300 and 400 °C with each gas at 1 bar, in eV": {"rev-vdW-DF2": [-3.54, -2.34, -2.11, -1.88], "r²SCAN+rVV10": [-4.07, -2.88, -2.65, -2.42], "optB88-vdW": [-3.91, -2.71, -2.48, -2.25], "RPBE": [-2.03, -0.84, -0.61, -0.38]}, "agreement": "The functionals agree on the sign at 300 °C, where they differ by up to 2.04 eV, or 104% of its mean size."}, "SiH4": {"reaction": "5/4 Mo3Si(s) + SiH4(g) → 3/4 Mo5Si3(s) + 2 H2(g)", "electronic energy, and free energy at 200, 300 and 400 °C with each gas at 1 bar, in eV": {"rev-vdW-DF2": [-0.94, -1.47, -1.57, -1.67], "r²SCAN+rVV10": [-0.94, -1.47, -1.57, -1.67], "optB88-vdW": [-0.76, -1.29, -1.38, -1.49], "RPBE": [-0.76, -1.28, -1.38, -1.49]}, "agreement": "The functionals agree on the sign at 300 °C, where they differ by up to 0.19 eV, or 13% of its mean size."}, "H2": "none"}, "decomposition_in_the_gas": {"method": "Single points in Gaussian bases in our DFT code, on PBE0-D3(BJ) structures, for the single steps that a search with the learned potential OrbMol-v2 found likeliest. Saddles have transition-state theory's rates, and bonds that break without one a ceiling, from rejoining at every collision. The rates are for 10 Pa of the vapour in 100 Pa of N2, and are forward ones alone, so less is lost where the products rejoin. Surfaces, chains and routes of several steps aren't counted, and can be far faster. Against 5 measured rates of silanes' and aluminium alkyls' eliminations at high pressure, the rates were off by a mean factor of 18.1 in ωB97M-V, 19.8 in PBE0-D3(BJ) and 86.0 in r²SCAN-D4. As free-energy barriers, in ωB97M-V, 8 differences between them of over 0.2 eV (0.68 on average) were 29% off, and 100% had the right sign. So ωB97M-V missed our pass mark (tenfold, with differences under 50% off and 85% right in sign). No transition metal's rate was checked, nor the slowing at low pressure. These rates aren't in the simulation.", "MoOCl4": {"fastest_at_400_°C": "MoOCl4 → MoOCl3 + Cl", "log10 of a ceiling on the calculated channels' forward rate per second at 200, 300 and 400 °C": {"ωB97M-V": [-3.8, -0.9, 1.0], "PBE0-D3(BJ)": [-5.6, -2.3, -0.1], "r²SCAN-D4": [-8.2, -4.3, -1.8], "ωB97M(2)": [-5.7, -2.4, -0.2], "CCSD(T)": [-4.7, -1.6, 0.4]}}, "SiH4": {"fastest_at_400_°C": "SiH4 → SiH2 + H2", "doubts": ["This molecule is one of the check's. At 837 °C and high pressure, ωB97M-V's rate for single molecules is 7.4 times too slow."], "log10 of the calculated channels' forward rate per second at 200, 300 and 400 °C": {"ωB97M-V": [-13.9, -9.4, -6.3], "PBE0-D3(BJ)": [-14.8, -10.2, -6.9], "r²SCAN-D4": [-15.2, -10.5, -7.2], "ωB97M(2)": [-14.9, -10.2, -7.0], "CCSD(T)": [-14.4, -9.8, -6.7]}}, "H2": {"fastest_at_400_°C": "H2 → 2 H", "log10 of a ceiling on the calculated channels' forward rate per second at 200, 300 and 400 °C": {"ωB97M-V": [-39.8, -31.6, -25.8], "PBE0-D3(BJ)": [-38.0, -30.1, -24.5], "r²SCAN-D4": [-39.4, -31.3, -25.6], "ωB97M(2)": [-39.8, -31.6, -25.8], "CCSD(T)": [-40.2, -31.9, -26.1]}}}}, "simulated_growth": {"about": "Simulated every 25 °C. Growth is the metal's atoms a nm² in the last cycle, and counts from 0.15. It's unlimited, as in chemical vapour deposition, if it's over 30 or if a dose of the precursor by itself still deposits over a quarter as much after 200 to 1,900 s of it, on the shared steps, which lack any traps or routes that this cycle's add. That deposit may then still be changing, by tenfold or more. What one reactant deposits otherwise is named at about that share, and etching is a net loss of the metal. Such rates assume an endless supply of gas. Self-limited growth needn't be saturated, since the cycle may clear the residues that stop a reactant by itself. A window is where growth is self-limited, the metal's share of the deposit is within 9 at.% of the film's, the precursor doesn't go on depositing with its residues, and no foreign solid is named. One is named only if it's favoured at the end of every dose (in unlimited growth, of the precursor's), among the elements and the incomplete set of compounds, nearly all binary, that were calculated. The face also has to hold over one atom a nm² of each of its foreign elements, even if only in whole ligands, so a solid may be favoured within a window too. Of several, the one that gains most for each of its atoms is named, though another may be more stable. Where the cycles swing, and no solid passes that test in all of them, one that passes it in over half of them is named. All four functionals put every checked deposition from a halide, a carbonyl or RuO4 too far uphill, by about half of its enthalpy's mean size, so a lack of growth, or etching, may be false even where they agree.", "doubt": "MoCl4 or MoOCl3 or SiO leaves as fast as its vapour pressure in the model allows at 550 to 650 °C in rev-vdW-DF2; 50 and 550 to 650 °C in optB88-vdW; 425 to 500 °C in RPBE. That rate is an upper bound, and the pressure can be several powers of ten off, so any etching, onset or end of growth there is unsure. At 150 to 175 °C in RPBE the cycles don't settle, but swing, and their mean is given. Such swings need the model's uniform layer, and may not be real. Up to 400 °C the film is etched as MoOCl3 in only some functionals (125 to 400 °C in RPBE), so that may be their error. In rev-vdW-DF2 at 50 to 400 °C a dose converts or removes nearly all of the main solid in the one layer within reach, so with a deeper reach it might go on. Near or below the simulated amounts of O*, DFT's layers rebuild the face or react, so their saturation is unsure, and a real face may go on reacting.", "rev-vdW-DF2": {"outcomes": {"50 to 200 °C": "no growth of Mo3Si, with solid SiO2 favoured; a dose converts or removes nearly all of the main solid within reach, so the amounts may depend on that assumed depth", "225 °C": "no growth of Mo3Si; a dose converts or removes nearly all of the main solid within reach, so the amounts may depend on that assumed depth", "250 to 400 °C": "self-limited growth, off the film's composition; a dose converts or removes nearly all of the main solid within reach, so the amounts may depend on that assumed depth", "425 to 650 °C": "etching; a dose converts or removes nearly all of the main solid within reach, so the amounts may depend on that assumed depth"}, "°C": [100, 150, 200, 250, 300, 350, 400], "Mo in a cycle": [0, 0, 0.01, 0.46, 2.2, 5.3, 4.5], "Si in a cycle": [0, 0, 0.02, 0.93, 4.4, 11, 8.9], "Mo from the precursor alone": [0, 0, 0, 0, 0, 0, 0], "where_the_layer_swings_from_cycle_to_cycle_so_that_the_last_ones'_mean_is_given": "150 to 175 °C", "at_225_°C_where_the_cycles_give_no_growth": {"left_on_each_nm2": {"Si*": 18, "O*": 6.0}, "most_limiting_step": "MoOCl* → MoO* + Cl*, in the dose and purge of MoOCl4. Its barrier on the bare face is 0.87 eV. Made ten times faster both ways, it raises the growth a few cycles later from 0.099 to 0.53, the most of 28 tried that pile up no residue. Over the last 20 of 200 more cycles the mean growth is 0.54 with that haste, and 0.099 without."}}, "r²SCAN+rVV10": {"outcomes": {"50 to 125 °C": "no growth of Mo3Si, with solid SiO2 favoured", "150 to 300 °C": "no growth of Mo3Si, with solid SiO2 favoured; a dose converts or removes nearly all of the main solid within reach, so the amounts may depend on that assumed depth", "325 °C": "no growth of Mo3Si; a dose converts or removes nearly all of the main solid within reach, so the amounts may depend on that assumed depth", "350 to 525 °C": "self-limited growth, off the film's composition; a dose converts or removes nearly all of the main solid within reach, so the amounts may depend on that assumed depth", "550 to 650 °C": "etching; a dose converts or removes nearly all of the main solid within reach, so the amounts may depend on that assumed depth"}, "°C": [100, 150, 200, 250, 300, 350, 400], "Mo in a cycle": [0, 0, 0, 0, 0.0068, 0.25, 3.5], "Si in a cycle": [0, 0, 0, 0, 0.014, 0.49, 7.1], "Mo from the precursor alone": [0, 0, 0, 0, 0, 0, 0], "where_the_layer_swings_from_cycle_to_cycle_so_that_the_last_ones'_mean_is_given": "225 to 250 and 325 °C", "at_325_°C_where_the_cycles_give_no_growth": {"left_on_each_nm2": {"Si*": 15, "O*": 12, "SiO*": 0.46}}}, "optB88-vdW": {"outcomes": {"50 °C": "self-limited growth, off the film's composition", "75 to 200 °C": "no growth of Mo3Si, with solid SiO2 favoured; a dose converts or removes nearly all of the main solid within reach, so the amounts may depend on that assumed depth", "225 to 250 °C": "no growth of Mo3Si; a dose converts or removes nearly all of the main solid within reach, so the amounts may depend on that assumed depth", "275 to 400 °C": "self-limited growth, off the film's composition; a dose converts or removes nearly all of the main solid within reach, so the amounts may depend on that assumed depth", "425 to 650 °C": "etching; a dose converts or removes nearly all of the main solid within reach, so the amounts may depend on that assumed depth"}, "°C": [100, 150, 200, 250, 300, 350, 400], "Mo in a cycle": [0, 0, 0, 0.14, 1.2, 3.3, 3.0], "Si in a cycle": [0, 0, 0, 0.28, 2.4, 6.6, 6.0], "Mo from the precursor alone": [0, 0, 0, 0, 0, 0, 0], "still_changing_in_the_last_cycle": "400 °C"}, "RPBE": {"outcomes": {"50 °C": "no growth of Mo3Si, with solid SiO2 favoured", "75 to 100 °C": "no growth of Mo3Si, with solid SiO2 favoured; a dose converts or removes nearly all of the main solid within reach, so the amounts may depend on that assumed depth", "125 to 650 °C": "etching; a dose converts or removes nearly all of the main solid within reach, so the amounts may depend on that assumed depth"}, "°C": [100, 150, 200, 250, 300, 350, 400], "Mo in a cycle": [0, -2.9, -5.2, -11, -11, -11, -11], "Si in a cycle": [-0.0091, 0.74, -0.93, -3.8, -3.8, -3.8, -3.8], "Mo from the precursor alone": [-0.0055, 0, "etches all within reach", "etches all within reach", "etches all within reach", "etches all within reach", "etches all within reach"], "still_changing_in_the_last_cycle": "100 °C", "where_the_layer_swings_from_cycle_to_cycle_so_that_the_last_ones'_mean_is_given": "125 to 225 °C", "at_100_°C_where_the_cycles_give_no_growth": {"left_on_each_nm2": {"O*": 12, "SiO*": 5.6, "Si*": 0.69}}}, "rev-vdW-DF2, if every adsorbate crowds every other": {"50 °C": "no growth of Mo3Si, with solid MoCl2 favoured", "75 to 225 °C": "no growth of Mo3Si, with solid SiO2 favoured", "250 to 300 °C": "etching, with solid SiO2 favoured; a dose converts or removes nearly all of the main solid within reach, so the amounts may depend on that assumed depth", "325 to 350 °C": "no growth of Mo3Si, with solid SiO2 favoured; a dose converts or removes nearly all of the main solid within reach, so the amounts may depend on that assumed depth", "375 °C": "self-limited growth, off the film's composition, with solid SiO2 favoured; a dose converts or removes nearly all of the main solid within reach, so the amounts may depend on that assumed depth", "400 °C": "etching, with solid SiO2 favoured; a dose converts or removes nearly all of the main solid within reach, so the amounts may depend on that assumed depth", "425 to 650 °C": "etching; a dose converts or removes nearly all of the main solid within reach, so the amounts may depend on that assumed depth"}, "rev-vdW-DF2, if a metal atom can join or leave the film with one halogen, as at a kink": {"50 °C": "self-limited growth, off the film's composition, with solid SiO2 favoured; a dose converts or removes nearly all of the main solid within reach, so the amounts may depend on that assumed depth", "75 to 175 °C": "etching, with solid SiO2 favoured; a dose converts or removes nearly all of the main solid within reach, so the amounts may depend on that assumed depth", "200 °C": "self-limited growth, off the film's composition, with solid SiO2 favoured; a dose converts or removes nearly all of the main solid within reach, so the amounts may depend on that assumed depth", "225 °C": "self-limited growth, off the film's composition, with solid SiO2 favoured", "250 to 650 °C": "etching; a dose converts or removes nearly all of the main solid within reach, so the amounts may depend on that assumed depth"}}, "one_simulated_cycle": {"about": "Cycle 100 of rev-vdW-DF2's simulation at 325 °C, on each nm². Only the largest amounts are given.", "doses": [{"dose": "MoOCl4", "gases_given_off_less_taken_up": {"MoOCl4(g)": -130, "MoOCl3(g)": 94, "Cl2(g)": 22, "SiCl4(g)": 19, "MoO2Cl2(g)": 17, "MoCl4(g)": 14, "SiCl2(g)": 8.7}, "left_after_its_purge": {"O*": 6.6, "Cl*": 2.7, "MoCl3*": 0.12, "MoOCl*": 0.068}, "change_in_solids": {"Mo(s)": 8.2, "MoSi2(s)": -5.0}}, {"dose": "SiH4", "gases_given_off_less_taken_up": {"H2(g)": 73, "SiH4(g)": -37, "SiCl2(g)": 1.5, "SiH3Cl(g)": 0.19, "HCl(g)": 0.11}, "left_after_its_purge": {"Si*": 18, "O*": 6.8}, "change_in_solids": {"MoSi2(s)": 8.6, "Mo(s)": -8.2}}, {"dose": "H2", "gases_given_off_less_taken_up": {"H2(g)": -1.2, "H2O(g)": 1.2}, "left_after_its_purge": {"Si*": 18, "O*": 5.6}, "change_in_solids": {}}]}, "simulated_window_up_to_400_°C": {"rev-vdW-DF2": "none", "r²SCAN+rVV10": "none", "optB88-vdW": "none", "RPBE": "none", "agreement": "No functional has one.", "rev-vdW-DF2, if every adsorbate crowds every other": "none", "rev-vdW-DF2, if a metal atom can join or leave the film with one halogen, as at a kink": "none", "self-limited growth, without the window's other conditions": {"rev-vdW-DF2": "250 to 400 °C", "r²SCAN+rVV10": "350 to 400 °C", "optB88-vdW": "50 and 275 to 400 °C", "RPBE": "none"}}}